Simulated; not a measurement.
{"material": "amorphous SiO₂/largely crystalline HfO₂ with an oxide layer of 75% Ge and 25% Ca", "family": "dipole layers between amorphous silica and largely crystalline hafnia", "design": {"dopant": "Ge", "codopant": "Ca", "share": 25}, "added_cations_1e14_per_cm2": {"Ca": 1.81, "Ge": 5.44}, "method": "Learned potentials made this structure. NEP89 quenched the two films, and PET-MAD relaxed them, and then, with every mass set to 25 u, melted the middle of the stack at 5000 K, held it at 3200 K for 4.5 ps, cooled it to 1400 K in 9 ps and then to 100 K, and relaxed it. r²SCAN at 500 eV (PAW, Γ point, dipole correction) then relaxed it for up to 12 steps, towards 0.12 eV/Å. Atoms tagged 0 stayed where the potentials put them, and those tagged 2 moved as one body. The undoped stacks' and crystalline oxides' values were calculated beforehand in the DFT code, with the same PAW files. A threshold shift is the vacuum step of a blank, which is the same stack with a layer of HfO₂, less this stack's.", "check_against_measurements": "This method missed its check: for six elements, differences between mean shifts were 0.32 V off, where 0.25 was allowed and predicting no change gives 0.44. That supports a large change's direction, and not its size. The other quantities are unchecked. No measured shift was compared for Ca. No measured shift was compared for Ge.", "limits": "There is no silicon channel, gate metal or fixed charge, and the layer was put at the interface by hand. The potentials have no explicit long-range electrostatics. PET-MAD's energies favour large dipoles more than r²SCAN's do, so it probably exaggerates differences between layers. The slab's free faces can set its gap. The melt's height is fixed by an assumed volume for each oxide, which the added thickness mostly repeats.", "note": "This is one small glass. Its step scatters from glass to glass by 0.6 to 1.2 V, depending on the layer, so only the mean of many is a prediction. A state's shares are as the DFT code divides it among the atoms, and another division would give other shares.", "zero_of_the_shifts": "The blank only adds HfO₂ to HfO₂, which should shift nothing, yet its vacuum step lies 0.26 ± 0.05 V from that of the stack with no layer, for an unknown cause. So the zero of these shifts is unsure by about that much, and those from the blank were mostly more negative than the measured ones. This layer's mean shift is negative from the blank and positive from the stack with no layer, so the calculation doesn't show which way it moves a threshold.", "threshold_shift_of_all_cells_V": {"mean": -0.26, "standard_error": 0.087, "cells": 128, "mean_from_the_stack_with_no_layer": 0.005}, "r2SCAN": {"vacuum_step_hafnia_less_silica_eV": -1.932, "slab_gap_eV": 3.988, "highest_filled_state_shares": {"Si": 0.0, "O": 0.96, "Hf": 0.01, "Ge": 0.02, "Ca": 0.0}, "lowest_empty_state_shares": {"Si": 0.0, "O": 0.49, "Hf": 0.34, "Ge": 0.16, "Ca": 0.01}, "threshold_shift_V": 0.0, "largest_force_left_eV_per_angstrom": 0.075, "dopants": {"Ca": {"effective_coordination_number": 4.38, "oxygen_bond_angstrom": 2.312, "share_of_its_oxygens_on_Si": 0.25, "share_of_its_oxygens_on_Hf": 0.62}, "Ge": {"effective_coordination_number": 4.18, "oxygen_bond_angstrom": 1.776, "share_of_its_oxygens_on_Si": 0.05, "share_of_its_oxygens_on_Hf": 0.76}}, "Si_O_Si_bridges": 46, "oxygens_on_one_Si": 4, "O_O_bonds": 0}, "structure_from_the_learned_potentials": {"cell_angstrom": [10.5, 10.5, 29.0], "elements": "Si O O O O Si Si O O O Si O Si O O Si Si O Si Si O O O O O O O Si O O Si O O O O O O O Si O Si Si O O Si O Si O O O O Si O O O O Si O O O Si O O Si O O Si O O Si Si Si O Hf Hf O O O O O O O O Hf O Hf O O O O O Hf O Hf O Hf O O O O O Hf Hf O O Hf Hf O O O O O Hf Hf O O O O Hf Hf O O O O Hf Hf O O O O Hf Hf O O Hf Hf O Hf Hf O O O Hf O O O O O O O O O Ge O Ge Ge Ge Ca O O Ge Ge Ca O O O", "tags": "0000010110110111001010101011001011000011011001010110110111100001101001002212221211111122212121211221211122121112221111221221121112222221122122111111111111111111111111", "positions_angstrom": [[2.89, 8.423, 5.765], [7.888, 6.806, 6.113], [8.286, 2.009, 7.091], [9.665, 8.575, 5.617], [4.387, 8.602, 5.189], [7.736, 1.816, 13.357], [6.776, 9.222, 8.646], [4.214, 3.407, 9.737], [0.177, 4.596, 12.448], [8.072, 8.752, 7.782], [0.252, 9.87, 12.297], [0.288, 5.833, 10.15], [1.938, 3.24, 6.832], [6.802, 8.129, 12.224], [8.6, 6.614, 13.327], [9.181, 5.828, 9.891], [1.843, 8.073, 8.306], [3.144, 2.26, 6.352], [8.376, 7.683, 12.139], [1.388, 6.0, 6.306], [7.334, 10.465, 9.534], [4.971, 0.527, 5.599], [1.755, 9.173, 12.266], [1.742, 9.541, 5.407], [8.571, 4.59, 10.757], [8.966, 5.626, 8.301], [8.584, 7.157, 10.591], [9.446, 3.713, 11.801], [0.643, 9.047, 7.764], [0.4, 2.81, 6.527], [0.388, 1.392, 10.106], [2.182, 4.626, 6.069], [4.135, 8.034, 11.621], [8.604, 3.145, 13.034], [7.006, 9.18, 5.354], [5.868, 2.868, 6.044], [1.496, 6.551, 7.838], [10.315, 5.756, 6.009], [2.524, 8.037, 11.432], [6.038, 8.23, 9.716], [8.16, 8.385, 6.188], [6.772, 0.642, 10.907], [10.114, 2.55, 10.911], [10.125, 0.452, 6.137], [8.85, 5.644, 6.678], [1.997, 1.765, 10.246], [0.329, 9.528, 6.227], [2.167, 8.185, 9.857], [4.987, 1.571, 8.103], [1.742, 3.28, 15.907], [1.958, 6.631, 12.023], [9.874, 1.693, 7.109], [0.14, 10.484, 10.793], [5.523, 10.223, 11.392], [2.157, 7.042, 5.329], [4.024, 0.26, 17.585], [5.601, 8.602, 11.248], [2.265, 4.275, 10.989], [9.465, 8.872, 12.364], [5.635, 9.435, 7.519], [4.702, 1.822, 6.51], [6.578, 3.609, 8.405], [3.113, 8.473, 7.382], [1.176, 5.372, 11.417], [0.305, 0.493, 13.457], [1.97, 3.516, 8.416], [2.63, 3.216, 9.843], [10.328, 1.296, 8.593], [8.047, 4.34, 6.213], [5.521, 2.67, 9.19], [7.188, 3.207, 6.935], [5.518, 9.542, 5.906], [3.473, 2.138, 21.983], [10.472, 0.668, 23.376], [3.491, 9.975, 19.551], [6.968, 2.138, 21.988], [5.217, 4.625, 23.753], [5.223, 7.066, 23.804], [8.605, 8.771, 20.11], [5.224, 9.875, 23.749], [5.131, 0.742, 19.787], [8.277, 8.865, 15.227], [7.158, 8.954, 18.001], [5.29, 2.153, 18.226], [3.269, 8.903, 15.131], [0.18, 4.684, 19.696], [10.469, 4.666, 21.796], [10.467, 7.389, 21.991], [10.477, 9.917, 21.792], [10.018, 6.478, 19.164], [1.725, 9.872, 23.747], [5.409, 7.507, 18.408], [3.47, 4.666, 21.797], [3.288, 4.52, 19.596], [10.47, 2.14, 21.99], [6.771, 4.783, 19.702], [1.626, 8.864, 20.166], [3.47, 7.387, 21.993], [8.718, 4.625, 23.752], [1.669, 3.35, 20.173], [6.974, 7.385, 21.985], [1.493, 2.092, 17.669], [1.447, 7.381, 18.733], [5.392, 8.755, 20.08], [1.724, 1.814, 23.799], [3.473, 0.668, 23.374], [9.404, 6.999, 15.114], [8.716, 7.07, 23.811], [1.881, 5.272, 17.893], [7.992, 1.229, 14.836], [8.73, 3.77, 20.101], [3.476, 9.912, 21.792], [6.971, 5.919, 23.38], [8.719, 3.255, 22.278], [5.172, 3.475, 20.125], [10.103, 0.974, 17.795], [4.9, 5.689, 19.013], [10.406, 3.402, 18.121], [6.969, 0.67, 23.379], [8.72, 8.505, 22.276], [8.774, 0.916, 20.042], [1.718, 4.622, 23.752], [8.724, 9.878, 23.744], [7.26, 6.637, 19.16], [8.669, 2.28, 18.546], [1.72, 8.503, 22.276], [3.359, 2.942, 18.233], [10.22, 8.796, 18.267], [3.458, 8.191, 18.517], [5.218, 1.818, 23.806], [5.219, 3.257, 22.278], [5.223, 8.503, 22.277], [1.714, 7.064, 23.805], [6.971, 9.915, 21.795], [10.466, 5.918, 23.381], [6.982, 10.222, 19.697], [1.801, 0.67, 19.197], [1.721, 3.256, 22.276], [3.467, 5.917, 23.383], [7.894, 0.817, 12.057], [8.718, 1.818, 23.805], [6.971, 4.663, 21.797], [10.462, 10.233, 19.602], [7.086, 1.041, 18.141], [10.444, 5.385, 15.584], [5.687, 7.58, 16.444], [5.771, 10.154, 15.575], [3.934, 1.065, 14.671], [6.998, 3.537, 18.211], [6.247, 2.098, 10.492], [1.409, 7.649, 16.836], [0.464, 8.161, 14.55], [2.023, 7.694, 15.241], [8.586, 6.976, 16.934], [3.4, 10.452, 15.946], [5.763, 1.352, 14.998], [1.535, 5.012, 16.138], [1.935, 1.959, 14.062], [6.115, 2.106, 13.448], [1.735, 0.664, 16.144], [6.828, 8.87, 16.153], [8.733, 7.64, 18.564], [9.904, 10.435, 15.512], [2.57, 6.014, 15.057], [1.887, 5.954, 20.151], [5.517, 2.444, 16.296]]}, "structure_after_r2SCAN": {"cell_angstrom": [10.5, 10.5, 29.0], "elements": "Si O O O O Si Si O O O Si O Si O O Si Si O Si Si O O O O O O O Si O O Si O O O O O O O Si O Si Si O O Si O Si O O O O Si O O O O Si O O O Si O O Si O O Si O O Si Si Si O Hf Hf O O O O O O O O Hf O Hf O O O O O Hf O Hf O Hf O O O O O Hf Hf O O Hf Hf O O O O O Hf Hf O O O O Hf Hf O O O O Hf Hf O O O O Hf Hf O O Hf Hf O Hf Hf O O O Hf O O O O O O O O O Ge O Ge Ge Ge Ca O O Ge Ge Ca O O O", "tags": "0000010110110111001010101011001011000011011001010110110111100001101001002212221211111122212121211221211122121112221111221221121112222221122122111111111111111111111111", "positions_angstrom": [[2.89, 8.423, 5.765], [7.888, 6.806, 6.113], [8.286, 2.009, 7.091], [9.665, 8.575, 5.617], [4.387, 8.602, 5.189], [7.748, 1.65, 13.457], [6.776, 9.222, 8.646], [4.206, 3.356, 9.768], [0.114, 4.48, 12.47], [8.072, 8.752, 7.782], [0.167, 9.668, 12.207], [0.255, 5.777, 10.205], [1.938, 3.24, 6.832], [6.724, 8.085, 12.2], [8.397, 6.402, 13.222], [9.159, 5.7, 9.887], [1.843, 8.073, 8.306], [3.144, 2.26, 6.352], [8.247, 7.526, 12.077], [1.388, 6.0, 6.306], [7.334, 10.446, 9.553], [4.971, 0.527, 5.599], [1.658, 8.969, 12.272], [1.742, 9.541, 5.407], [8.622, 4.368, 10.651], [8.966, 5.626, 8.301], [8.421, 6.958, 10.557], [9.407, 3.556, 11.807], [0.643, 9.047, 7.764], [0.4, 2.81, 6.527], [0.401, 1.264, 10.098], [2.182, 4.626, 6.069], [4.102, 7.981, 11.606], [8.464, 3.049, 12.99], [7.006, 9.18, 5.354], [5.868, 2.868, 6.044], [1.496, 6.551, 7.838], [10.315, 5.756, 6.009], [2.5, 7.904, 11.423], [6.01, 8.224, 9.692], [8.16, 8.385, 6.188], [6.754, 0.606, 10.928], [10.188, 2.348, 11.064], [10.125, 0.452, 6.137], [8.85, 5.644, 6.678], [2.015, 1.634, 10.157], [0.329, 9.528, 6.227], [2.152, 8.119, 9.86], [4.987, 1.571, 8.103], [1.453, 3.021, 15.839], [2.01, 6.463, 12.007], [9.874, 1.693, 7.109], [0.152, 10.318, 10.709], [5.47, 10.202, 11.363], [2.157, 7.042, 5.329], [3.728, -0.065, 17.437], [5.546, 8.58, 11.215], [2.175, 4.089, 11.019], [9.39, 8.667, 12.236], [5.635, 9.435, 7.519], [4.702, 1.822, 6.51], [6.578, 3.609, 8.405], [3.113, 8.473, 7.382], [1.139, 5.239, 11.442], [0.174, 0.254, 13.384], [1.97, 3.516, 8.416], [2.621, 3.117, 9.825], [10.328, 1.296, 8.593], [8.047, 4.34, 6.213], [5.534, 2.655, 9.202], [7.188, 3.207, 6.935], [5.518, 9.542, 5.906], [3.101, 1.877, 21.858], [10.1, 0.407, 23.251], [3.145, 9.7, 19.429], [6.596, 1.877, 21.862], [4.845, 4.364, 23.627], [4.851, 6.806, 23.678], [8.256, 8.506, 19.99], [4.852, 9.614, 23.624], [4.769, 0.48, 19.672], [8.018, 8.602, 15.147], [6.824, 8.711, 17.88], [4.944, 1.904, 18.128], [2.965, 8.647, 15.015], [-0.199, 4.415, 19.583], [10.097, 4.405, 21.67], [10.095, 7.128, 21.865], [10.106, 9.656, 21.666], [9.66, 6.212, 19.066], [1.353, 9.611, 23.621], [5.057, 7.246, 18.258], [3.098, 4.406, 21.672], [2.933, 4.273, 19.466], [10.098, 1.88, 21.864], [6.407, 4.518, 19.564], [1.26, 8.6, 20.047], [3.098, 7.126, 21.868], [8.346, 4.364, 23.626], [1.3, 3.084, 20.036], [6.603, 7.124, 21.859], [1.141, 1.856, 17.604], [1.095, 7.113, 18.625], [5.047, 8.485, 19.946], [1.352, 1.553, 23.674], [3.101, 0.407, 23.249], [9.109, 6.728, 15.043], [8.344, 6.809, 23.685], [1.577, 5.016, 17.795], [8.263, 1.144, 14.86], [8.356, 3.494, 19.969], [3.104, 9.651, 21.667], [6.599, 5.658, 23.254], [8.347, 2.994, 22.153], [4.816, 3.222, 20.004], [9.791, 0.698, 17.743], [4.551, 5.411, 18.834], [10.045, 3.155, 17.99], [6.597, 0.409, 23.253], [8.348, 8.244, 22.15], [8.402, 0.654, 19.911], [1.346, 4.361, 23.626], [8.352, 9.617, 23.618], [6.89, 6.383, 19.059], [8.314, 2.006, 18.392], [1.348, 8.242, 22.15], [3.008, 2.662, 18.148], [9.867, 8.519, 18.14], [3.112, 7.898, 18.438], [4.846, 1.558, 23.68], [4.848, 2.996, 22.152], [4.851, 8.242, 22.151], [1.342, 6.803, 23.68], [6.599, 9.654, 21.669], [10.094, 5.657, 23.256], [6.623, 9.964, 19.574], [1.478, 0.393, 19.09], [1.349, 2.995, 22.15], [3.096, 5.656, 23.257], [7.855, 0.694, 12.105], [8.346, 1.557, 23.68], [6.6, 4.402, 21.671], [10.107, 9.963, 19.471], [6.715, 0.783, 18.02], [10.163, 5.132, 15.52], [5.353, 7.404, 16.3], [5.601, 9.993, 15.392], [3.558, 0.794, 14.518], [6.635, 3.28, 18.078], [6.269, 2.077, 10.503], [1.13, 7.419, 16.733], [0.181, 7.861, 14.45], [1.739, 7.413, 15.13], [8.232, 6.68, 16.839], [3.005, 10.19, 15.834], [5.293, 1.148, 14.884], [1.253, 4.746, 16.047], [1.575, 1.846, 13.923], [6.099, 1.871, 13.544], [1.404, 0.423, 16.082], [6.542, 8.66, 16.029], [8.375, 7.364, 18.452], [9.733, 10.116, 15.428], [2.314, 5.74, 14.991], [1.512, 5.682, 20.045], [5.084, 2.224, 16.19]]}, "run_times": ["melt and quench of 2 cells with the learned potential PET-MAD, 64 runs (166 atoms): 2,285 to 4,811 s each on 4 vCPUs (AMD EPYC, Intel Xeon).", "r²SCAN relaxation, 128 runs (166 atoms): 95 to 694 s each on 16 vCPUs (AMD EPYC, Intel Xeon).", "HSE06 single point, 4 runs (166 atoms): 393 to 558 s each on 16 vCPUs (AMD EPYC)."]}